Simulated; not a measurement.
{"formula": "CeFe2Ge2", "space_group": "I4/mmm", "property": "electric field gradients and quadrupole couplings", "method": {"name": "r²SCAN", "program": "dft", "known_error": "In our tests on 74 crystals, none a known magnet or with a U, 83 quadrupole couplings lay typically 10% from the measured ones, but small ones can be far off, and in four salts with nearly degenerate d orbitals Fe's Mössbauer splittings were mostly 1.6 to 3 times too large."}, "notes": ["The gradients are for atoms at rest. Vzz is the tensor's principal value of largest size. A coupling is the size of eQVzz/h, for the isotope's tabulated quadrupole moment Q (Stone, IAEA, INDC(NDS)-0833, 2021).", "Spin–orbit coupling is left out, which can move the gradients at and beside Ce. In our tests it moved some heavy elements' by next to nothing, and Bi's in Bi₂Se₃ by over half.", "The gradients are those of the magnetic state, whose order, uneven filling of the orbitals or slight distortion can give a site a gradient or an asymmetry that the structure's symmetry forbids. Where it makes a site's atoms differ, the largest is given. An NQR line leaves out the hyperfine field of that order, which would split it.", "The remaining notes are on the crystal's structure and ground state.", "r²SCAN leaves the 4f electron of trivalent Ce at the Fermi level, which can make an insulator a metal. A partly filled 4f shell has several states in r²SCAN, and a calculation can end in one that is up to 0.1 eV per atom above the lowest. r²SCAN puts the magnetic metals Cr, Fe and Co too low in energy beside many of their compounds, so one that has been made can seem unstable, most of all where that element is among its competing phases.", "r²SCAN can give a metal moments that are too large, or that the real one lacks, and can choose the wrong order."], "caution": "Some of these results are doubtful; see the notes after them.", "values": {"sites": {"Ce": {"Vzz_1e21_V_per_m2": null}, "Fe": {"Vzz_1e21_V_per_m2": -1.03, "asymmetry": 0.0}, "Ge": {"Vzz_1e21_V_per_m2": 8.92, "asymmetry": 0.0, "Vzz_axis": "along c (towards a neighbouring Ge)", "isotope": "73Ge", "quadrupole_coupling_size_MHz": 42.3, "highest_NQR_line_MHz": 7.04}}}, "structure": {"cell": {"a": 3.998, "c": 11.011}, "sites": [["Ce", "2a", 0, 0, 0], ["Fe", "4d", 0, 0.5, 0.25], ["Ge", "4e", 0, 0, 0.3825]], "relaxed_in": "r²SCAN", "starting_structure": "a calculated one from the Materials Project"}, "ground_state": {"method": "r²SCAN", "program": "dft", "energy_above_hull_meV_per_atom": 2, "magnetic_order": "ferromagnetic"}, "notes_on_the_results": {"notes": ["In 10²¹ V/m², Vzz comes out as −1.65 (asymmetry 0.00) at Ce. That isn't given as a value, since the f shell may be partly filled, and this calculation can't be relied on for which of its orbitals are filled.", "At Ge, a coarser mesh of k-points changes the gradient by 9%.", "By Löwdin's projections, Ge's p orbital along the axis of Vzz holds 0.97 electrons, and the two across it 1.14 each on average. These counts move charge from anions to cations, so they compare only between sites with like neighbours, and to about 0.03 electron. In our tests an imbalance of under 0.2 electron followed the gradient poorly.", "At Fe, a coarser mesh of k-points may change the gradient by up to a quarter, or by 0.04 × 10²¹ V/m² where it is small."]}, "run_times": {"this_property": ["r²SCAN single point with electric field gradients (5 atoms, 4,608 k-points, spin-polarised): 66 s on 16 vCPUs (AMD EPYC).", "r²SCAN single point with electric field gradients (5 atoms, 2,048 k-points, spin-polarised): 5.1 min on 4 vCPUs (AMD EPYC).", "r²SCAN single point (5 atoms, 972 k-points, spin-polarised): 2.6 min on 4 vCPUs (AMD EPYC).", "Together these used 49 vCPU-minutes."]}}